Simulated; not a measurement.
{"formula": "In6S7", "space_group": "P2_1/m", "property": "dielectric response", "method": {"name": "r²SCAN perturbation theory, at 0 K", "program": "dft", "known_error": "In our tests against measurements, in r²SCAN, electronic permittivities of main-group and closed-shell compounds were typically 4% too high (65 crystals)."}, "notes": ["In our tests on crystals that have gaps under 1.5 eV and no Pb or Bi, the electronic permittivity was up to 40% off.", "The indices and the reflectance, at normal incidence, hold well below the gap and above the vibrations, and the polarisability is by Clausius and Mossotti's relation. A single permittivity is a mean over directions, and the single index and the reflectance follow from the mean electronic permittivity. The principal indices are listed lowest first, and the birefringence is their spread.", "Tensors have x along a and y in the plane of a and b, and a Born tensor is that of the atom at its site's listed position, with a row for each direction of the field. An element's sites are numbered in the structure's order.", "The listed frequencies are harmonic, at Γ and transverse, with each degenerate set given once. Stability away from Γ wasn't calculated."], "caution": "Some of these results are doubtful; see the notes after them.", "structure": {"cell": {"a": 9.168, "b": 3.906, "c": 17.388, "beta": 101.98}, "sites": [["In", "2e", 0.0238, 0.25, 0.1035], ["In", "2e", 0.0711, 0.25, 0.6238], ["In", "2e", 0.327, 0.25, 0.969], ["In", "2e", 0.4718, 0.25, 0.7769], ["In", "2e", 0.6442, 0.25, 0.4531], ["In", "2e", 0.8172, 0.25, 0.6875], ["S", "2e", 0.1163, 0.25, 0.8485], ["S", "2e", 0.1671, 0.25, 0.4971], ["S", "2e", 0.2381, 0.25, 0.2285], ["S", "2e", 0.5371, 0.25, 0.0894], ["S", "2e", 0.5583, 0.25, 0.5898], ["S", "2e", 0.7511, 0.25, 0.324], ["S", "2e", 0.8314, 0.25, 0.9675]], "relaxed_in": "r²SCAN", "starting_structure": "a measured one from the Crystallography Open Database"}, "values": {"static_permittivity": null, "electronic_permittivity": 8.76, "ionic_permittivity": null, "refractive_index": 2.96, "principal_refractive_indices": [2.929, 2.935, 3.016], "birefringence": 0.087, "reflectance_below_the_gap": 0.245, "electronic_polarisability_Å3_per_formula_unit": 52.4, "static_permittivity_tensor": null, "electronic_permittivity_tensor": [[9.04, 0, 0.16], [0, 8.62, 0], [0.16, 0, 8.63]], "born_charges_e": [{"site": "In1", "mean": 3.57, "tensor": [[2.93, 0, 0], [0, 4.06, 0], [0.43, 0, 3.71]]}, {"site": "In2", "mean": 2.97, "tensor": [[3.19, 0, -0.05], [0, 3.16, 0], [0.2, 0, 2.57]]}, {"site": "In3", "mean": 3.79, "tensor": [[4.2, 0, 0.23], [0, 4.23, 0], [-0.12, 0, 2.94]]}, {"site": "In4", "mean": 2.48, "tensor": [[2.13, 0, 0.04], [0, 2.76, 0], [-0.09, 0, 2.56]]}, {"site": "In5", "mean": 3.72, "tensor": [[3.99, 0, -0.37], [0, 4.08, 0], [-0.49, 0, 3.08]]}, {"site": "In6", "mean": 2.68, "tensor": [[2.5, 0, 0.18], [0, 2.62, 0], [0.16, 0, 2.92]]}, {"site": "S1", "mean": -2.25, "tensor": [[-2.33, 0, -0.23], [0, -2.38, 0], [-0.24, 0, -2.03]]}, {"site": "S2", "mean": -2.74, "tensor": [[-2.6, 0, -0.15], [0, -2.89, 0], [0.13, 0, -2.72]]}, {"site": "S3", "mean": -2.77, "tensor": [[-2.36, 0, 0.45], [0, -3.18, 0], [0.05, 0, -2.76]]}, {"site": "S4", "mean": -2.94, "tensor": [[-2.26, 0, 0], [0, -3.41, 0], [0.32, 0, -3.16]]}, {"site": "S5", "mean": -2.81, "tensor": [[-3.45, 0, -0.52], [0, -2.18, 0], [-0.42, 0, -2.81]]}, {"site": "S6", "mean": -2.89, "tensor": [[-3.21, 0, -0.09], [0, -3.42, 0], [-0.59, 0, -2.06]]}, {"site": "S7", "mean": -2.8, "tensor": [[-2.72, 0, 0.51], [0, -3.44, 0], [0.66, 0, -2.24]]}], "infrared_active_frequencies_cm-1": [25, 25, 37, 37, 49, 53, 61, 64, 69, 72, 88, 90, 105, 118, 122, 156, 167, 174, 180, 185, 193, 200, 202, 221, 225, 234, 238, 243, 251, 251, 266, 281, 283, 288, 298, 316], "permittivity_that_each_adds": null, "other_optical_frequencies_cm-1": [22, 24, 40, 45, 51, 54, 58, 69, 70, 73, 73, 79, 82, 91, 100, 143, 150, 154, 164, 182, 187, 190, 203, 218, 221, 224, 230, 242, 243, 245, 245, 252, 258, 274, 284, 289, 292, 309, 311], "highest_polar_longitudinal_frequency_cm-1": 317}, "ground_state": {"method": "r²SCAN", "program": "dft", "energy_above_hull_meV_per_atom": 23, "magnetic_order": "none"}, "notes_on_the_results": {"notes": ["The static permittivity is too unsure to count as a result. A polar vibration, at 25 cm⁻¹, is too near zero to tell whether the crystal would distort, since for such a vibration a real frequency under 27 cm⁻¹ can't be told from an imaginary one. As calculated, the static permittivity would be 69.2 along b, and from 20.8 to 25.7 in the plane of a and c, with a mean of 38.6. The polar vibrations' mean frequency, weighted by what each adds and taken over inverse squares, is only roughly 36 cm⁻¹.", "The lowest optical vibration's kinetic energy is 99% In, and the highest one's 78% S and 22% In.", "The structure's symmetry forbids piezoelectricity.", "The remaining notes are on the crystal's structure and ground state.", "In r²SCAN, a gap as narrow as this crystal's is often half the real one, or less."]}, "run_times": {"this_property": ["r²SCAN DFPT Γ-point phonons, permittivity and Born charges with their ground state (26 atoms, 72 k-points): 2.2 h on 16 vCPUs (AMD EPYC)."]}}